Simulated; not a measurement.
{"formula": "LaYPd6", "space_group": "P4/mmm", "property": "orbital make-up of the electronic states", "method": {"name": "r²SCAN, with Löwdin's projections of the states", "program": "our DFT code", "known_error": "In our tests on 61 crystals, our DFT code and VASP agreed within 0.05 eV on a centre and 1 point on a share nine times in ten, but another choice of orbitals often changes a share by 10 to 60% of itself, and typically moves a centre by 0.1 eV, or by 0.3 for an early metal's d and 0.7 for a metal's p."}, "notes": ["Our DFT code projects the states on free atoms' orbitals, made orthogonal by Löwdin's method, and our own script averages over energy, so counts and shares are approximate.", "A shell's centre is the mean energy of the middle 80% of its filled states, over all its element's atoms, and its marks are the means around their 10% and 90% points. Its count includes its share of the bonds, so a formally empty shell has one too.", "Energies are from the Fermi level, and states are counted down to −12 eV, or −17 for La 5d and Y 4d. A shell may have gaps between its marks, so its centre is a mean and needn't be a level. Weight in a distant band can pull a mark far out, and the centre too.", "Densities of states are of both spins, and are converged to about 5%, except beside narrow peaks and in dips. Those at the Fermi level are averaged over about 0.1 eV, so beside a steep edge they take in its tail.", "The d shells of La and Y are wide enough to take in part of the neighbours' states, so their weight in the filled states and at the Fermi level can be too high.", "The f shell of La is empty in the free atom, so its count is mixed in from other states, and its weight in the filled states and at the Fermi level depends much on the projection."], "caution": "Some of these results are doubtful; see the notes after them.", "values": {"filled_shells": {"La 5d": {"electrons_per_atom": 2.2, "centre_eV": -2.93, "lower_mark_eV": -4.4, "upper_mark_eV": -0.6}, "La 4f": {"electrons_per_atom": 0.3, "centre_eV": -2.41, "lower_mark_eV": -3.9, "upper_mark_eV": -1.0}, "Y 4d": {"electrons_per_atom": 1.9, "centre_eV": -2.82, "lower_mark_eV": -4.3, "upper_mark_eV": -0.7}, "Pd 4d": {"electrons_per_atom": 9.3, "centre_eV": -2.63, "lower_mark_eV": -4.1, "upper_mark_eV": -1.1}}, "states_at_the_fermi_level_per_eV_per_atom": 0.25, "mean_states_per_eV_per_atom_in_ranges_from_the_fermi_level": {"−1.5 to 0 eV": 0.9, "−0.3 to 0 eV": 0.29, "0 to 0.3 eV": 0.23, "0 to 1.5 eV": 0.14}, "shares_at_the_fermi_level_percent": {"Pd 4d": 21, "La 5d": 19, "Y 4d": 15, "La 4f": 1, "the rest": 44}, "states_at_the_fermi_level_per_eV_per_atom_of_its_element": {"La 5d": 0.38, "La 4f": 0.029, "Y 4d": 0.3, "Pd 4d": 0.069}}, "structure": {"cell": {"a": 4.155, "c": 8.27}, "sites": [["La", "1a", 0, 0, 0], ["Y", "1b", 0, 0, 0.5], ["Pd", "1c", 0.5, 0.5, 0], ["Pd", "1d", 0.5, 0.5, 0.5], ["Pd", "4i", 0, 0.5, 0.257]], "relaxed_in": "r²SCAN", "starting_structure": "a calculated one from the Alexandria database"}, "ground_state": {"method": "r²SCAN", "program": "our DFT code", "energy_above_hull_meV_per_atom": 1, "magnetic_order": "none"}, "notes_on_the_results": {"notes": ["Within 1.5 eV of the Fermi level the density of states, per eV and atom and averaged over about 0.1 eV, is highest (1.62) at the lower end of that range. Within 1.5 eV of the Fermi level it is lowest (0.066) at the upper end of that range.", "The rest of the states lies in shells that aren't named, such as most elements' outer s, or in no orbital, as between the atoms. At the Fermi level it is so large that the named shells are a poor description. Most metals' empty p shells aren't projected on, so their neighbours' counts and shares take in part of that weight."]}, "run_times": {"this_property": ["Our DFT code, r²SCAN single point with density of states (8 atoms, 405 k-points, 2,048-point k-mesh for the density of states): 15 s on 16 vCPUs (AMD EPYC)."]}}